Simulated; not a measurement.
{"formula": "MnPtF6", "space_group": "R-3", "property": "effective masses", "method": {"name": "r²SCAN+U without spin–orbit coupling or phonons, as the bare bands' conductivity masses, averaged over each edge's carriers at 300 K", "program": "The DFT code and BoltzTraP2 26.3.1"}, "notes": ["A carrier's mass is the harmonic mean over directions.", "The distance to the next band is the least at one k-point, among the states within 0.1 eV of the edge.", "The masses are averaged over magnetic domains.", "The moments are held in their order, which a real crystal may have lost at 300 K. Another order, even of nearly the same energy, can halve or double a heavy mass.", "These masses can depend strongly on the U, and with the same U two codes differed by a quarter in one of our tests. Real carriers in such a crystal may hop as small polarons, which are left out.", "The remaining notes are on the crystal's structure and ground state.", "In our tests on five chlorides and bromides, the gap in r²SCAN with a U was up to 1.5 eV too narrow. We have tested no fluoride, whose gap may be several eV too narrow.", "r²SCAN+U can choose the wrong magnetic order, or give one to a crystal that really has none."], "caution": "Some of these results are doubtful; see the notes after them.", "values": {"electron_mass_mₑ": 7.5, "electron_masses_by_direction_mₑ": {"in the ab plane": 9.0, "along c": 5.6}, "electron_density_of_states_mass_mₑ": 14, "effective_density_of_conduction_states_at_300_K_per_cm3": 1.3e+21, "distance_to_the_next_conduction_band_of_its_spin_eV": 0.01, "hole_mass_mₑ": 35, "hole_masses_by_direction_mₑ": {"in the ab plane": 36, "along c": 34}, "hole_density_of_states_mass_mₑ": 21, "effective_density_of_valence_states_at_300_K_per_cm3": 2.3e+21, "distance_to_the_next_valence_band_of_its_spin_eV": 0.0}, "structure": {"cell": {"a": 5.079, "c": 14.205}, "sites": [["Mn", "3a", 0, 0, 0], ["Pt", "3b", 0, 0, 0.5], ["F", "18f", 0.0152, 0.3637, 0.2472]], "relaxed_in": "r²SCAN+U (U = 1.7 eV on Mn)", "starting_structure": "a measured one from the Crystallography Open Database"}, "ground_state": {"method": "r²SCAN+U", "program": "dft", "energy_above_hull_meV_per_atom": 0, "magnetic_order": "antiferromagnetic"}, "notes_on_the_results": {"notes": ["HSE06 puts a band edge in another valley, so the masses may differ from these.", "The magnetic cell is twice as large as the crystal's primitive cell. That folds the bands, so the next band can be the same one, brought from another wavevector."], "on_the_method": {"known_error": "We have no test on magnets or on bands as narrow as its electrons' and holes', whose masses depend strongly on the functional and the U, and whose real carriers often hop as small polarons."}}, "run_times": {"this_property": ["r²SCAN+U single point with band energies, 6 runs (16 atoms, 256 k-points, spin-polarised): from 22 s (bands at 1 k-point) to 53 s (bands at 132 k-points) on 16 vCPUs, summing to 3.8 min.", "BoltzTraP2, band interpolation and Boltzmann transport (16 atoms, 12 bands, 584 irreducible k-points): 13 s on 4 vCPUs (Intel Xeon).", "Together these used 61 vCPU-minutes."]}}